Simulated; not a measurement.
{"formula": "Na2LiCoF6", "space_group": "I4/m", "property": "electric field gradients and quadrupole couplings", "method": {"name": "r²SCAN+U (U = 2.3 eV on Co)", "program": "dft", "known_error": "In our tests on 74 crystals, none a known magnet or with a U, 83 quadrupole couplings lay typically 10% from the measured ones, but small ones can be far off, and in four salts with nearly degenerate d orbitals Fe's Mössbauer splittings were mostly 1.6 to 3 times too large."}, "notes": ["The gradients are for atoms at rest. Vzz is the tensor's principal value of largest size. A coupling is the size of eQVzz/h, for the isotope's tabulated quadrupole moment Q (Stone, IAEA, INDC(NDS)-0833, 2021). A site's number counts its element's sites in the structure's order.", "The remaining notes are on the crystal's structure and ground state.", "In a compound of low-spin Fe, Co or Ni without moments, the gap in r²SCAN+U can be too wide as well as too narrow."], "structure": {"cell": {"a": 5.256, "c": 7.614}, "sites": [["Na", "4d", 0, 0.5, 0.25], ["Li", "2a", 0, 0, 0], ["Co", "2b", 0, 0, 0.5], ["F", "4e", 0, 0, 0.2589], ["F", "8h", 0.2008, 0.3195, 0]], "relaxed_in": "r²SCAN+U (U = 2.3 eV on Co)", "starting_structure": "a calculated one from the Open Quantum Materials Database"}, "values": {"sites": {"Na": {"Vzz_1e21_V_per_m2": -0.89, "asymmetry": 0.0, "Vzz_axis": "along c", "isotope": "23Na", "quadrupole_coupling_size_MHz": 2.24, "highest_NQR_line_MHz": 1.12}, "Li": {"Vzz_1e21_V_per_m2": 0.023, "asymmetry": 0.01, "isotope": "7Li", "quadrupole_coupling_size_MHz": 0.023, "highest_NQR_line_MHz": 0.011}, "Co": {"Vzz_1e21_V_per_m2": 0.33, "asymmetry": 0.0, "isotope": "59Co", "quadrupole_coupling_size_MHz": 3.39, "highest_NQR_line_MHz": 0.727}, "F1": {"Vzz_1e21_V_per_m2": 12.6, "asymmetry": 0.0}, "F2": {"Vzz_1e21_V_per_m2": 13.0, "asymmetry": 0.09}}}, "ground_state": {"method": "r²SCAN+U", "program": "dft", "energy_above_hull_meV_per_atom": 13, "magnetic_order": "none"}, "notes_on_the_results": {"notes": ["The remaining notes are on the crystal's structure and ground state.", "The crystal's relaxation began in space group Fm-3m with 10 atoms in the primitive cell, and didn't keep that symmetry."]}, "run_times": {"this_property": ["r²SCAN+U single point with electric field gradients (20 atoms, 192 k-points): 5 s on 16 vCPUs (AMD EPYC)."]}}